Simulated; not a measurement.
{"material": "β-Ga₂O₃/β-Al₁.₂₅Ga₀.₇₅O₃ on β-Al₀.₅Ga₁.₅O₃(010)", "family": "junctions of β-Ga₂O₃'s alloys", "design": {"substrate": "beta-Al0.5Ga1.5O3", "face": "010", "first": "beta-Ga2O3", "second": "beta-Al1.25Ga0.75O3"}, "junction": "β-Ga₂O₃/β-Al₁.₂₅Ga₀.₇₅O₃ on β-Al₀.₅Ga₁.₅O₃(010)", "structure": "β-gallia", "substrate": "β-Al₀.₅Ga₁.₅O₃", "face": "(010)", "method": {"program": "dft", "version": "0.2.0 for most permittivities and relaxations of superlattices", "settings": "PAW at 520 eV. Each layer is relaxed in r²SCAN as a strained bulk crystal. Its band edges are those of a dielectric-dependent hybrid, which is PBE0 with its share of exact exchange set once to the inverse of the layer's electronic permittivity in r²SCAN. r²SCAN adds the shifts from a finer k-mesh and from spin–orbit coupling. The potentials at the atoms of an r²SCAN superlattice line up the two layers, whose middles are held while the interfaces relax, and the barriers are the mean of its two interfaces'."}, "check_against_measurements": {"summary": "The barrier for electrons was compared with 10 measured junctions of β-(Al,Ga)₂O₃ on β-Ga₂O₃ (Bhuiyan et al., 2020, 2021 and 2023; Wakabayashi et al., 2018), each a valence offset from photoemission plus measured gaps, with up to 52% Al, which was rounded to eighths. Its mean error was 0.07 eV in a value and 0.12 eV in a change between two junctions, but nine of the ten come from one laboratory and are uncertain by 0.15 to 0.2 eV, and four are on (100), which isn't offered here since its calculated value depends by up to 0.2 eV on where the alloy's cell is cut. The barrier for holes, on which the type of alignment rests, failed its check, and the face's effect, alloys with In or more Al, other substrates and the gaps are unchecked.", "properties": {"barrier for electrons": {"bar": "met", "least_change_taken_as_resolved": "0.2 eV"}}, "failed": {"barrier for holes": "an error in a change of 0.133 eV, against a bar of 0.06 and 0.125 for predicting no change"}}, "warnings": "An alloy is one small ordered cell, the interfaces are undoped, and the atoms don't vibrate. Whether a layer could be grown, or would relax its strain, separate or take another structure, is untested.", "definitions": "The barrier for electrons is the second layer's conduction edge less the first's, and that for holes is the first's valence edge less the second's. Of the four methods, the last is the result, and the only one that the check against measurements speaks of. The substrate only sets the lattice in the plane. Strain is positive under tension, against a lattice that in an alloy is interpolated linearly between calculated ones.", "barriers_from_the_first_layer_into_the_second_eV": {"r²SCAN": {"electrons": 1.221, "holes": -0.302}, "HSE06": {"electrons": 1.162, "holes": -0.255}, "dielectric-dependent hybrid": {"electrons": 1.328, "holes": 0.041}, "that hybrid with spin–orbit coupling": {"electrons": 1.328, "holes": 0.041}}, "calculated_alignment": "between straddling and staggered, as one barrier is under 0.1 eV", "layers": [{"material": "β-Ga₂O₃", "is_an_ordered_model_of_an_alloy": false, "strains_along_the_cell_vectors_in_the_plane_percent": [-0.83, -0.91], "principal_strains_in_the_plane_percent": [-0.95, -0.81], "strain_along_the_growth_percent": 0.55, "mean_bonds_A": {"Ga–O": 1.991, "Ga–O in tetrahedra": 1.839}, "electronic_permittivity_r2scan": 3.76, "share_of_exact_exchange": 0.266, "orbitals_of_the_edges_r2scan": {"valence": {"O 2p": 0.986, "Ga 4p": 0.005, "Ga 3d": 0.007}, "conduction": {"O 2s": 0.322, "O 2p": 0.01, "Ga 4s": 0.659, "Ga 4p": 0.008}}, "gap_eV": {"r²SCAN": 3.127, "HSE06": 4.277, "dielectric-dependent hybrid": 5.158, "that hybrid with spin–orbit coupling": 5.159}, "structure_before_relaxing_A": {"symbols": ["O", "O", "O", "O", "O", "O", "O", "O", "O", "O", "O", "O", "Ga", "Ga", "Ga", "Ga", "Ga", "Ga", "Ga", "Ga"], "cell": [[5.761, 0.0, 0.0], [-2.910677, 11.787965, 0.0], [0.0, 0.0, 3.055214]], "positions": [[0.153448, 1.945014, 0.0], [2.739896, 2.039318, 0.0], [0.036881, 5.846831, 0.0], [2.813442, 5.941134, 0.0], [0.110427, 9.748647, 0.0], [2.696875, 9.842951, 0.0], [4.26878, 0.047152, 1.527607], [1.565766, 3.854665, 1.527607], [4.152213, 3.948968, 1.527607], [-1.30189, 7.838997, 1.527607], [1.284557, 7.933301, 1.527607], [-1.418457, 11.740813, 1.527607], [2.962416, 4.007908, 0.0], [-0.112093, 7.780057, 0.0], [1.343246, 1.886074, 1.527607], [1.507077, 9.901891, 1.527607], [4.318034, 1.060917, 0.0], [-1.467711, 10.727048, 0.0], [-0.012373, 4.833066, 1.527607], [2.862695, 6.954899, 1.527607]]}, "structure_after_relaxing_A": {"symbols": ["O", "O", "O", "O", "O", "O", "O", "O", "O", "O", "O", "O", "Ga", "Ga", "Ga", "Ga", "Ga", "Ga", "Ga", "Ga"], "cell": [[5.761, 0.0, 0.0], [-2.910677, 11.787965, 0.0], [0.0, 0.0, 3.055749]], "positions": [[0.147411, 1.95062, 0.0], [2.735464, 2.037589, 0.0], [0.026306, 5.850513, 0.0], [2.824017, 5.937453, 0.0], [0.114859, 9.750376, 0.0], [2.702912, 9.837346, 0.0], [4.279355, 0.04347, 1.527875], [1.570197, 3.856394, 1.527875], [4.158251, 3.943363, 1.527875], [-1.307928, 7.844602, 1.527875], [1.280125, 7.931571, 1.527875], [-1.429032, 11.744495, 1.527875], [2.96342, 4.01699, 0.0], [-0.113097, 7.770975, -0.0], [1.342241, 1.876993, 1.527875], [1.508082, 9.910972, 1.527875], [4.314181, 1.061853, -0.0], [-1.463858, 10.726112, 0.0], [-0.00852, 4.83213, 1.527875], [2.858842, 6.955836, 1.527875]]}}, {"material": "β-Al₁.₂₅Ga₀.₇₅O₃", "is_an_ordered_model_of_an_alloy": true, "strains_along_the_cell_vectors_in_the_plane_percent": [1.25, 1.39], "principal_strains_in_the_plane_percent": [1.23, 1.45], "strain_along_the_growth_percent": -1.18, "mean_bonds_A": {"Al–O": 1.938, "Al–O in tetrahedra": 1.791, "Ga–O in tetrahedra": 1.845}, "electronic_permittivity_r2scan": 3.26, "share_of_exact_exchange": 0.307, "orbitals_of_the_edges_r2scan": {"valence": {"O 2p": 0.98, "Al 3p": 0.006, "Ga 4p": 0.006}, "conduction": {"O 2s": 0.3, "O 2p": 0.068, "Al 3s": 0.231, "Al 3p": 0.006, "Ga 4s": 0.378, "Ga 4p": 0.017}}, "gap_eV": {"r²SCAN": 4.046, "HSE06": 5.184, "dielectric-dependent hybrid": 6.528, "that hybrid with spin–orbit coupling": 6.528}, "structure_before_relaxing_A": {"symbols": ["O", "O", "O", "O", "O", "O", "O", "O", "O", "O", "O", "O", "Al", "Al", "Al", "Al", "Al", "Ga", "Ga", "Ga"], "cell": [[5.761, 0.0, 0.0], [-2.910677, 11.787965, 0.0], [0.0, 0.0, 2.934458]], "positions": [[0.153448, 1.945014, 0.0], [2.739896, 2.039318, 0.0], [0.036881, 5.846831, 0.0], [2.813442, 5.941134, 0.0], [0.110427, 9.748647, 0.0], [2.696875, 9.842951, 0.0], [4.26878, 0.047152, 1.467229], [1.565766, 3.854665, 1.467229], [4.152213, 3.948968, 1.467229], [-1.30189, 7.838997, 1.467229], [1.284557, 7.933301, 1.467229], [-1.418457, 11.740813, 1.467229], [2.962416, 4.007908, 0.0], [-0.112093, 7.780057, 0.0], [1.343246, 1.886074, 1.467229], [1.507077, 9.901891, 1.467229], [4.318034, 1.060917, 0.0], [-1.467711, 10.727048, 0.0], [-0.012373, 4.833066, 1.467229], [2.862695, 6.954899, 1.467229]]}, "structure_after_relaxing_A": {"symbols": ["O", "O", "O", "O", "O", "O", "O", "O", "O", "O", "O", "O", "Al", "Al", "Al", "Al", "Al", "Ga", "Ga", "Ga"], "cell": [[5.761, 0.0, 0.0], [-2.910677, 11.787965, 0.0], [0.0, 0.0, 2.922964]], "positions": [[0.157919, 1.871302, -0.0], [2.769632, 2.034347, -0.0], [0.044249, 5.913835, 0.0], [2.811131, 5.863357, -0.0], [0.12483, 9.739723, -0.0], [2.637988, 9.891467, 0.0], [4.270745, 0.065795, 1.461482], [1.571142, 3.796375, 1.461482], [4.115679, 3.956667, 1.461482], [-1.259775, 7.835107, 1.461482], [1.278035, 7.975623, 1.461482], [-1.405201, 11.796287, 1.461482], [2.937204, 3.982577, -0.0], [-0.06969, 7.78456, 0.0], [1.359475, 1.861633, 1.461482], [1.465246, 9.950975, 1.461482], [4.322882, 1.06915, 0.0], [-1.483114, 10.710113, -0.0], [-0.018018, 4.812134, 1.461482], [2.872873, 6.968622, 1.461482]]}}], "superlattice": {"thicknesses_A": {"β-Al₁.₂₅Ga₀.₇₅O₃": 10.2, "β-Ga₂O₃": 10.7}, "atoms_held": [2, 5, 9, 12, 16, 19, 22, 25, 29, 32, 36, 39, 44, 47, 50, 53, 58, 61, 64, 67, 71, 74, 78, 81, 85, 88, 93, 96, 100, 103, 107, 110, 113, 116, 121, 124, 127, 130, 135, 138], "structure_before_relaxing_A": {"symbols": ["O", "O", "O", "O", "O", "O", "O", "O", "O", "O", "O", "O", "O", "O", "O", "O", "O", "O", "O", "O", "O", "O", "O", "O", "O", "O", "O", "O", "O", "O", "O", "O", "O", "O", "O", "O", "O", "O", "O", "O", "O", "O", "Al", "Al", "Al", "Al", "Al", "Al", "Al", "Al", "Al", "Al", "Al", "Al", "Al", "Al", "Al", "Al", "Al", "Al", "Ga", "Ga", "Ga", "Ga", "Ga", "Ga", "Ga", "Ga", "Ga", "Ga", "O", "O", "O", "O", "O", "O", "O", "O", "O", "O", "O", "O", "O", "O", "O", "O", "O", "O", "O", "O", "O", "O", "O", "O", "O", "O", "O", "O", "O", "O", "O", "O", "O", "O", "O", "O", "O", "O", "O", "O", "O", "O", "Ga", "Ga", "Ga", "Ga", "Ga", "Ga", "Ga", "Ga", "Ga", "Ga", "Ga", "Ga", "Ga", "Ga", "Ga", "Ga", "Ga", "Ga", "Ga", "Ga", "Ga", "Ga", "Ga", "Ga", "Ga", "Ga", "Ga", "Ga"], "cell": [[5.761, 0.0, 0.0], [-2.910677, 11.787965, 0.0], [0.0, 0.0, 20.925496]], "positions": [[0.157919, 1.871302, 0.0], [0.157919, 1.871302, 2.922964], [0.157919, 1.871302, 5.845928], [0.157919, 1.871302, 8.768892], [2.769632, 2.034347, 2.922964], [2.769632, 2.034347, 5.845928], [2.769632, 2.034347, 8.768892], [0.044249, 5.913835, 0.0], [0.044249, 5.913835, 2.922964], [0.044249, 5.913835, 5.845928], [0.044249, 5.913835, 8.768892], [2.811131, 5.863357, 2.922964], [2.811131, 5.863357, 5.845928], [2.811131, 5.863357, 8.768892], [0.12483, 9.739723, 0.0], [0.12483, 9.739723, 2.922964], [0.12483, 9.739723, 5.845928], [0.12483, 9.739723, 8.768892], [2.637988, 9.891467, 2.922964], [2.637988, 9.891467, 5.845928], [2.637988, 9.891467, 8.768892], [4.270745, 0.065795, 1.461482], [4.270745, 0.065795, 4.384446], [4.270745, 0.065795, 7.30741], [1.571142, 3.796375, 1.461482], [1.571142, 3.796375, 4.384446], [1.571142, 3.796375, 7.30741], [1.571142, 3.796375, 10.230374], [4.115679, 3.956667, 1.461482], [4.115679, 3.956667, 4.384446], [4.115679, 3.956667, 7.30741], [-1.259775, 7.835107, 1.461482], [-1.259775, 7.835107, 4.384446], [-1.259775, 7.835107, 7.30741], [-1.259775, 7.835107, 10.230374], [1.278035, 7.975623, 1.461482], [1.278035, 7.975623, 4.384446], [1.278035, 7.975623, 7.30741], [1.505476, 0.008322, 1.461482], [1.505476, 0.008322, 4.384446], [1.505476, 0.008322, 7.30741], [1.505476, 0.008322, 10.230374], [2.937204, 3.982577, 0.0], [2.937204, 3.982577, 2.922964], [2.937204, 3.982577, 5.845928], [2.937204, 3.982577, 8.768892], [-0.06969, 7.78456, 2.922964], [-0.06969, 7.78456, 5.845928], [-0.06969, 7.78456, 8.768892], [1.359475, 1.861633, 1.461482], [1.359475, 1.861633, 4.384446], [1.359475, 1.861633, 7.30741], [1.465246, 9.950975, 1.461482], [1.465246, 9.950975, 4.384446], [1.465246, 9.950975, 7.30741], [1.465246, 9.950975, 10.230374], [4.322882, 1.06915, 0.0], [4.322882, 1.06915, 2.922964], [4.322882, 1.06915, 5.845928], [4.322882, 1.06915, 8.768892], [-1.483114, 10.710113, 2.922964], [-1.483114, 10.710113, 5.845928], [-1.483114, 10.710113, 8.768892], [-0.018018, 4.812134, 1.461482], [-0.018018, 4.812134, 4.384446], [-0.018018, 4.812134, 7.30741], [2.872873, 6.968622, 1.461482], [2.872873, 6.968622, 4.384446], [2.872873, 6.968622, 7.30741], [2.872873, 6.968622, 10.230374], [0.147411, 1.95062, 11.758248], [0.147411, 1.95062, 14.813997], [0.147411, 1.95062, 17.869746], [2.735464, 2.037589, 11.758248], [2.735464, 2.037589, 14.813997], [2.735464, 2.037589, 17.869746], [2.735464, 2.037589, -0.0], [0.026306, 5.850513, 11.758248], [0.026306, 5.850513, 14.813997], [0.026306, 5.850513, 17.869746], [2.824017, 5.937453, 11.758248], [2.824017, 5.937453, 14.813997], [2.824017, 5.937453, 17.869746], [2.824017, 5.937453, -0.0], [0.114859, 9.750376, 11.758248], [0.114859, 9.750376, 14.813997], [0.114859, 9.750376, 17.869746], [2.702912, 9.837346, 11.758248], [2.702912, 9.837346, 14.813997], [2.702912, 9.837346, 17.869746], [2.702912, 9.837346, -0.0], [4.279355, 0.04347, 10.230374], [4.279355, 0.04347, 13.286123], [4.279355, 0.04347, 16.341872], [4.279355, 0.04347, 19.397621], [1.570197, 3.856394, 13.286123], [1.570197, 3.856394, 16.341872], [1.570197, 3.856394, 19.397621], [4.158251, 3.943363, 10.230374], [4.158251, 3.943363, 13.286123], [4.158251, 3.943363, 16.341872], [4.158251, 3.943363, 19.397621], [-1.307928, 7.844602, 13.286123], [-1.307928, 7.844602, 16.341872], [-1.307928, 7.844602, 19.397621], [1.280125, 7.931571, 10.230374], [1.280125, 7.931571, 13.286123], [1.280125, 7.931571, 16.341872], [1.280125, 7.931571, 19.397621], [-1.429032, 11.744495, 13.286123], [-1.429032, 11.744495, 16.341872], [-1.429032, 11.744495, 19.397621], [2.96342, 4.01699, 11.758248], [2.96342, 4.01699, 14.813997], [2.96342, 4.01699, 17.869746], [-0.113097, 7.770975, 11.758248], [-0.113097, 7.770975, 14.813997], [-0.113097, 7.770975, 17.869746], [-0.113097, 7.770975, -0.0], [1.342241, 1.876993, 10.230374], [1.342241, 1.876993, 13.286123], [1.342241, 1.876993, 16.341872], [1.342241, 1.876993, 19.397621], [1.508082, 9.910972, 13.286123], [1.508082, 9.910972, 16.341872], [1.508082, 9.910972, 19.397621], [4.314181, 1.061853, 11.758248], [4.314181, 1.061853, 14.813997], [4.314181, 1.061853, 17.869746], [-1.463858, 10.726112, 11.758248], [-1.463858, 10.726112, 14.813997], [-1.463858, 10.726112, 17.869746], [-1.463858, 10.726112, -0.0], [-0.00852, 4.83213, 10.230374], [-0.00852, 4.83213, 13.286123], [-0.00852, 4.83213, 16.341872], [-0.00852, 4.83213, 19.397621], [2.858842, 6.955836, 13.286123], [2.858842, 6.955836, 16.341872], [2.858842, 6.955836, 19.397621]]}, "structure_after_relaxing_A": {"symbols": ["O", "O", "O", "O", "O", "O", "O", "O", "O", "O", "O", "O", "O", "O", "O", "O", "O", "O", "O", "O", "O", "O", "O", "O", "O", "O", "O", "O", "O", "O", "O", "O", "O", "O", "O", "O", "O", "O", "O", "O", "O", "O", "Al", "Al", "Al", "Al", "Al", "Al", "Al", "Al", "Al", "Al", "Al", "Al", "Al", "Al", "Al", "Al", "Al", "Al", "Ga", "Ga", "Ga", "Ga", "Ga", "Ga", "Ga", "Ga", "Ga", "Ga", "O", "O", "O", "O", "O", "O", "O", "O", "O", "O", "O", "O", "O", "O", "O", "O", "O", "O", "O", "O", "O", "O", "O", "O", "O", "O", "O", "O", "O", "O", "O", "O", "O", "O", "O", "O", "O", "O", "O", "O", "O", "O", "Ga", "Ga", "Ga", "Ga", "Ga", "Ga", "Ga", "Ga", "Ga", "Ga", "Ga", "Ga", "Ga", "Ga", "Ga", "Ga", "Ga", "Ga", "Ga", "Ga", "Ga", "Ga", "Ga", "Ga", "Ga", "Ga", "Ga", "Ga"], "cell": [[5.761, 0.0, 0.0], [-2.910677, 11.787965, 0.0], [0.0, 0.0, 20.925496]], "positions": [[0.138217, 1.881564, 0.025464], [0.160566, 1.871055, 2.921906], [0.157919, 1.871302, 5.845928], [0.125786, 1.872347, 8.721403], [2.772021, 2.033505, 2.920684], [2.769632, 2.034347, 5.845928], [2.786266, 2.040383, 8.736187], [0.035373, 5.85526, -0.04448], [0.041814, 5.902763, 2.910741], [0.044249, 5.913835, 5.845928], [0.045797, 5.92132, 8.784249], [2.803362, 5.855616, 2.922998], [2.811131, 5.863357, 5.845928], [2.814465, 5.869752, 8.785562], [0.124365, 9.768356, 0.017462], [0.124245, 9.744258, 2.924685], [0.12483, 9.739723, 5.845928], [0.122926, 9.731534, 8.769861], [2.63935, 9.906917, 2.928002], [2.637988, 9.891467, 5.845928], [2.635201, 9.880109, 8.769316], [4.273004, 0.066093, 1.455514], [4.270745, 0.065795, 4.384446], [4.263661, 0.053487, 7.296841], [1.572398, 3.796371, 1.454541], [1.571142, 3.796375, 4.384446], [1.571482, 3.800255, 7.304412], [1.575689, 3.847551, 10.204006], [4.103715, 3.9635, 1.450197], [4.115679, 3.956667, 4.384446], [4.115377, 3.972421, 7.3049], [-1.293431, 7.830062, 1.508168], [-1.259775, 7.835107, 4.384446], [-1.259329, 7.831397, 7.304468], [-1.281478, 7.839313, 10.204057], [1.290422, 7.977451, 1.498579], [1.278035, 7.975623, 4.384446], [1.277966, 7.971357, 7.304409], [1.508656, 0.016631, 1.438701], [1.505476, 0.008322, 4.384446], [1.503033, -0.00062, 7.322717], [1.491632, -0.041727, 10.282193], [2.936284, 3.98679, -0.021474], [2.936296, 3.983153, 2.921194], [2.937204, 3.982577, 5.845928], [2.939529, 3.992187, 8.764076], [-0.068501, 7.779554, 2.932076], [-0.06969, 7.78456, 5.845928], [-0.069277, 7.786831, 8.762861], [1.367703, 1.8672, 1.464617], [1.359475, 1.861633, 4.384446], [1.363804, 1.858466, 7.295785], [1.469485, 9.950878, 1.468932], [1.465246, 9.950975, 4.384446], [1.465001, 9.945784, 7.306217], [1.46932, 9.926875, 10.240723], [4.315533, 1.076058, -0.001074], [4.326443, 1.065622, 2.921317], [4.322882, 1.06915, 5.845928], [4.309427, 1.052802, 8.755166], [-1.479873, 10.718782, 2.909715], [-1.483114, 10.710113, 5.845928], [-1.486355, 10.693801, 8.787585], [-0.022266, 4.794747, 1.448494], [-0.018018, 4.812134, 4.384446], [-0.014896, 4.819242, 7.316462], [2.855827, 6.947526, 1.450868], [2.872873, 6.968622, 4.384446], [2.874223, 6.965544, 7.313191], [2.862284, 6.973226, 10.251575], [0.131635, 1.950207, 11.764409], [0.147411, 1.95062, 14.813997], [0.144285, 1.958557, 17.875563], [2.734899, 2.036611, 11.767471], [2.735464, 2.037589, 14.813997], [2.733755, 2.037358, 17.869218], [2.784431, 2.045002, 0.01062], [0.031085, 5.854649, 11.776003], [0.026306, 5.850513, 14.813997], [0.020685, 5.841191, 17.8726], [2.825467, 5.942379, 11.770626], [2.824017, 5.937453, 14.813997], [2.818165, 5.923962, 17.859966], [2.815618, 5.869671, -0.040586], [0.126888, 9.760798, 11.712095], [0.114859, 9.750376, 14.813997], [0.118017, 9.753896, 17.875336], [2.658947, 9.859645, 11.703689], [2.702912, 9.837346, 14.813997], [2.692562, 9.85455, 17.876617], [2.672441, 9.866867, 0.029576], [4.270249, 0.027369, 10.20104], [4.273143, 0.038096, 13.285844], [4.279355, 0.04347, 16.341872], [4.282247, 0.092679, 19.451547], [1.572128, 3.854229, 13.283858], [1.570197, 3.856394, 16.341872], [1.57789, 3.839844, 19.449628], [4.140755, 3.951804, 10.211905], [4.158779, 3.946237, 13.28873], [4.158251, 3.943363, 16.341872], [4.127027, 3.942257, 19.439502], [-1.308895, 7.866302, 13.278203], [-1.307928, 7.844602, 16.341872], [-1.322436, 7.85391, 19.391405], [1.287221, 7.979429, 10.213972], [1.281639, 7.940132, 13.280899], [1.280125, 7.931571, 16.341872], [1.284818, 7.940257, 19.392042], [-1.437897, 11.734985, 13.288593], [-1.429032, 11.744495, 16.341872], [-1.421799, 11.741959, 19.370562], [2.971409, 4.014271, 11.757712], [2.96342, 4.01699, 14.813997], [2.970245, 4.003903, 17.877818], [-0.106896, 7.775906, 11.748414], [-0.113097, 7.770975, 14.813997], [-0.110383, 7.769038, 17.87482], [-0.105684, 7.773382, -0.019409], [1.332444, 1.866844, 10.239759], [1.339959, 1.873326, 13.282428], [1.342241, 1.876993, 16.341872], [1.333583, 1.867378, 19.415347], [1.511105, 9.911899, 13.275917], [1.508082, 9.910972, 16.341872], [1.505864, 9.939015, 19.407019], [4.305245, 1.036609, 11.742518], [4.314181, 1.061853, 14.813997], [4.313589, 1.05609, 17.882732], [-1.480277, 10.699968, 11.775908], [-1.463858, 10.726112, 14.813997], [-1.463558, 10.719, 17.855838], [-1.476534, 10.726809, -0.034223], [-0.013971, 4.83096, 10.256232], [-0.005282, 4.826095, 13.293688], [-0.00852, 4.83213, 16.341872], [-0.019978, 4.802105, 19.386193], [2.862565, 6.960778, 13.292294], [2.858842, 6.955836, 16.341872], [2.853144, 6.933843, 19.390173]]}}, "run_times": ["r²SCAN relaxation of a strained layer in the DFT code, 2 runs (20 atoms): 35 to 63 s each on 16 vCPUs (AMD EPYC, Intel Xeon).", "r²SCAN bands and permittivity of a strained layer in the DFT code, 2 runs (20 atoms): 71 to 166 s each on 16 vCPUs (AMD EPYC).", "r²SCAN, HSE06, dielectric-dependent hybrid and spin–orbit levels of a strained layer in the DFT code, 2 runs (20 atoms): 64 to 105 s each on 16 vCPUs (AMD EPYC, Intel Xeon).", "r²SCAN relaxation of the superlattice (140 atoms): 119 s on 16 vCPUs (AMD EPYC)."]}